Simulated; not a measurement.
{"formula": "CaAl2Si2O7(OH)2·H2O", "space_group": "Cmcm", "property": "the elastic constants, and the bulk, shear and Young's moduli, in HSE06", "method": {"name": "small strains in HSE06, starting from the crystal as relaxed in HSE06", "program": "dft", "run_in": "HSE06", "in_general": "The crystal is relaxed in HSE06, with D3 dispersion if its ground state is in HSE06+D3 or has layers, chains or molecules, and strained slightly along each independent direction, in its magnetic order. Each cell's atoms are relaxed on a coarse k-mesh, and r²SCAN's change of stress on a fine one corrects for that, except in magnetic, correlated or nearly gapless insulators. The moduli are Hill's means at 0 K. The DFT code relaxes the crystal and each strained cell's atoms, and gives the stresses. Our own scripts combine them and fit the constants."}, "values": {"bulk_modulus_in_HSE06_in_GPa": null, "shear_modulus_in_HSE06_in_GPa": null, "Young's_modulus_in_HSE06_in_GPa": null}, "structure": {"cell": {"a": 5.835, "b": 8.84, "c": 13.126}, "sites": [["Ca", "4c", 0, 0.1647, 0.25], ["Al", "8d", 0.25, 0.25, 0], ["H", "8f", 0, 0.0359, 0.5635], ["H", "8f", 0, 0.1634, 0.6882], ["Si", "8f", 0, 0.4821, 0.6324], ["O", "4c", 0, 0.4517, 0.25], ["O", "4c", 0, 0.8967, 0.25], ["O", "8f", 0, 0.1434, 0.5519], ["O", "8f", 0, 0.3606, 0.0653], ["O", "16h", 0.2287, 0.3817, 0.615]], "relaxed_in": "HSE06", "starting_structure": "a measured one from the Crystallography Open Database"}, "notes_on_the_results": {"notes": ["There are no elastic constants in HSE06. The strained cells are first relaxed in r²SCAN, from HSE06's structure. There a strain of about 1% moves atoms by up to 0.25 Å, too far for the stresses to be taken as linear in it. So in that functional, and at that lattice, the crystal is very soft along that motion, or unstable. Atoms of the site O2 move furthest, one of them roughly along a, under the strain ε₃ = −1%, ε₆ = +1.5% (x along a and y in the plane of a and b)."]}, "run_times": {"this_calculation": ["r²SCAN relaxation in a fixed cell for the elastic constants, 7 runs (38 atoms, 64 k-points): from 15 s (6 steps) to 51 s (7 steps) on 16 vCPUs, summing to 3.3 min."]}}